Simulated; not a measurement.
{"material": "monolayer MoSSe (S side down) on Ni(100)", "family": "contacts to monolayer semiconductors", "design": {"channel": "S-down-MoSSe", "contact": "Ni", "face": "(100)"}, "system": "monolayer MoSSe (S side down) on Ni(100)", "channel": "MoSSe (S side down)", "contact": "Ni", "contact_structure": "fcc", "contact_face": "(100)", "method": "One unstrained sheet on a slab of the contact, relaxed in r²SCAN+rVV10 by our DFT code, with 0.1 eV of Gaussian smearing, from a structure that the learned potential PET-MAD had chosen and relaxed. The free sheet's HSE06 band edges, with spin–orbit shifts from r²SCAN in VASP, are placed by the electrostatic potential at the sheet's innermost atoms. The values are the cells' weighted mean.", "check_against_measurements": {"summary": "Against published spectra of 18 monolayers on clean conductors (such as those of Bruix et al.), hole barriers were 0.20 eV off (root mean square, and 0.64 at worst), and the change from one channel to another 0.13 eV off, while three monolayer transistors' electron barriers (Xing et al. and Liu et al.) were 0.16 to 0.63 eV under the calculated ones. The change from one contact to another is much less sure: in those spectra it was 0.23 eV off, no better than predicting no change (0.20), and in devices, mostly of thicker flakes that were calculated as one sheet, it was 0.34 eV off against 0.42, a gain that rests on one laboratory's series, with only 5 of 14 large calculated changes measured at half their size or more. One more measured contact gave no result, as its relaxation didn't settle. A later comparison, with one spectrum each of MoSSe, WSSe, PtTe₂, phosphorene, arsenene and PbI₂ (such as that of Sakano et al.), was worse: their hole barriers were 0.38 eV off (0.73 for phosphorene), and a change of channel 0.41 eV, against 0.73 for predicting none. Beyond those, only the dichalcogenides of Mo and W, PtSe₂, InSe and GaSe were compared. The other properties, the metallic compounds and most of the other contacts weren't.", "properties": {"electron barrier": {"bar": "missed, with an error of 0.23 eV in a change of contact in spectra, against 0.20 for predicting no change, though it met the bar in devices and, over all the spectra, for a change of channel", "least_change_taken_as_resolved": "0.45 eV"}, "hole barrier": {"bar": "missed, with an error of 0.23 eV in a change of contact in spectra, against 0.20 for predicting no change, though it met the bar in devices and, over all the spectra, for a change of channel", "least_change_taken_as_resolved": "0.45 eV"}}, "failed": {"a barrier's change between two contacts, against spectra": "an error in a change of 0.23 eV, against a bar of 0.40 and 0.20 for predicting no change, though it beat that against devices"}}, "limits": "This is an ideal, clean and static contact to an undoped sheet, unlike a metal that is evaporated straight onto one. The free sheet's edges are moved rigidly, which leaves out the contact's screening of the gap and the mixing of their states. Barriers read from transistors can be far lower. Only pure Fe, Co and Ni have spin, and no charge density wave is looked for, though a contact's free top layer can relax into one. The sheet can shift one thin slab's work function by up to about 0.3 eV.", "notes": ["its edges are moved with the potential at its middle, so once carriers enter a band that lies on one side, the barriers can be off by about 0.3 eV"], "caution": "Some of these results are doubtful; see the notes after them.", "definitions": "The electron barrier is the sheet's conduction edge less the Fermi level, and the hole barrier the Fermi level less its valence edge. The spacing is between the two facing planes of atoms. The work of separation parts the two without letting either relax.", "free_sheet": {"structure": "Janus 2H", "lattice_A": [3.237, 3.237], "ionisation_energy_eV": 6.376, "electron_affinity_eV": 4.429}, "values": {"electron_barrier_eV": 0.676, "hole_barrier_eV": 1.271, "work_function_of_slab_underside_eV": 5.046, "vacuum_level_change_on_adding_sheet_eV": -0.754, "rigid_work_of_separation_J_per_m2": 1.938, "spacing_between_outer_planes_A": 1.921}, "cells": [{"contact_thickness": "5 planes", "contact_strains": [0.0229, -0.0157], "area_A2": 90.72, "weight": 0.5, "values": {"electron_barrier_eV": 0.673, "hole_barrier_eV": 1.274, "work_function_of_slab_underside_eV": 5.051, "vacuum_level_change_on_adding_sheet_eV": -0.767, "rigid_work_of_separation_J_per_m2": 1.927, "spacing_between_outer_planes_A": 1.921}, "largest_force_eV_per_A": 0.026, "structure_from_learned_potential": {"cell_A": [[0.0, 5.606, 0.0], [-16.183, 0.0, 0.0], [0.0, 0.0, 26.118]], "symbols": ["Mo", "S", "Se", "Mo", "S", "Se", "Mo", "S", "Se", "Mo", "S", "Se", "Mo", "S", "Se", "Mo", "S", "Se", "Mo", "S", "Se", "Mo", "S", "Se", "Mo", "S", "Se", "Mo", "S", "Se", "Ni", "Ni", "Ni", "Ni", "Ni", "Ni", "Ni", "Ni", "Ni", "Ni", "Ni", "Ni", "Ni", "Ni", "Ni", "Ni", "Ni", "Ni", "Ni", "Ni", "Ni", "Ni", "Ni", "Ni", "Ni", "Ni", "Ni", "Ni", "Ni", "Ni", "Ni", "Ni", "Ni", "Ni", "Ni", "Ni", "Ni", "Ni", "Ni", "Ni", "Ni", "Ni", "Ni", "Ni", "Ni", "Ni", "Ni", "Ni", "Ni", "Ni", "Ni", "Ni", "Ni", "Ni", "Ni", "Ni", "Ni", "Ni", "Ni", "Ni", "Ni", "Ni", "Ni", "Ni", "Ni", "Ni", "Ni", "Ni", "Ni", "Ni", "Ni", "Ni", "Ni", "Ni", "Ni"], "positions_A": [[-29.006, 5.736, 17.206], [-28.96, 7.582, 15.667], [-29.062, 7.614, 18.866], [-30.642, 8.537, 17.123], [-30.587, 10.412, 15.482], [-30.661, 10.39, 18.818], [-25.762, 5.772, 17.364], [-25.658, 7.657, 15.758], [-25.838, 7.632, 19.052], [-27.367, 8.554, 17.273], [-27.31, 10.449, 15.748], [-27.45, 10.42, 18.958], [-22.54, 5.743, 17.437], [-22.564, 7.614, 15.919], [-22.532, 7.624, 19.118], [-24.16, 8.559, 17.432], [-24.115, 10.417, 15.896], [-24.192, 10.441, 19.108], [-19.345, 5.737, 17.331], [-19.394, 7.595, 15.77], [-19.258, 7.607, 19.014], [-20.938, 8.55, 17.395], [-20.971, 10.418, 15.807], [-20.89, 10.414, 19.088], [-16.073, 5.738, 17.134], [-16.15, 7.633, 15.564], [-16.036, 7.579, 18.837], [-17.713, 8.521, 17.239], [-17.799, 10.39, 15.737], [-17.624, 10.407, 18.902], [-2.146, 4.519, 13.73], [-1.099, 2.263, 13.738], [0.045, 0.055, 14.238], [-4.297, 3.392, 13.9], [-3.241, 1.168, 13.774], [-7.58, 4.501, 13.822], [-6.468, 2.218, 13.824], [-5.376, -0.02, 13.82], [-9.72, 3.308, 13.824], [-8.667, 1.116, 13.842], [-12.955, 4.483, 13.792], [-11.865, 2.227, 13.736], [-10.795, -0.064, 13.755], [-15.113, 3.33, 13.916], [-13.966, 1.123, 13.817], [-1.581, 0.566, 12.1], [-0.506, 3.946, 12.102], [-15.63, 1.666, 12.124], [-3.777, 5.065, 12.09], [-2.707, 2.829, 12.081], [-7.017, 0.558, 12.117], [-5.933, 3.919, 12.121], [-4.867, 1.693, 12.101], [-9.164, 5.026, 12.092], [-8.082, 2.798, 12.105], [-12.414, 0.544, 12.06], [-11.331, 3.899, 12.079], [-10.246, 1.656, 12.086], [-14.603, 5.056, 12.14], [-13.514, 2.811, 12.084], [-1.079, 2.242, 10.38], [0.0, 0.0, 10.38], [-15.104, 3.364, 10.38], [-3.237, 1.121, 10.38], [-2.158, 4.485, 10.38], [-6.473, 2.242, 10.38], [-5.394, 0.0, 10.38], [-4.316, 3.364, 10.38], [-8.631, 1.121, 10.38], [-7.552, 4.485, 10.38], [-11.868, 2.242, 10.38], [-10.789, 0.0, 10.38], [-9.71, 3.364, 10.38], [-14.026, 1.121, 10.38], [-12.947, 4.485, 10.38], [-0.539, 3.924, 8.659], [-15.644, 1.682, 8.659], [-14.565, 5.045, 8.659], [-2.697, 2.803, 8.659], [-1.618, 0.561, 8.659], [-5.934, 3.924, 8.659], [-4.855, 1.682, 8.659], [-3.776, 5.045, 8.659], [-8.092, 2.803, 8.659], [-7.013, 0.561, 8.659], [-11.328, 3.924, 8.659], [-10.249, 1.682, 8.659], [-9.17, 5.045, 8.659], [-13.486, 2.803, 8.659], [-12.407, 0.561, 8.659], [0.0, 0.0, 7.0], [-15.104, 3.364, 7.0], [-14.026, 1.121, 7.0], [-2.158, 4.485, 7.0], [-1.079, 2.242, 7.0], [-5.394, 0.0, 7.0], [-4.316, 3.364, 7.0], [-3.237, 1.121, 7.0], [-7.552, 4.485, 7.0], [-6.473, 2.242, 7.0], [-10.789, 0.0, 7.0], [-9.71, 3.364, 7.0], [-8.631, 1.121, 7.0], [-12.947, 4.485, 7.0], [-11.868, 2.242, 7.0]]}, "structure_after_dft": {"cell_A": [[0.0, 5.606, 0.0], [-16.183, 0.0, 0.0], [0.0, 0.0, 26.118]], "symbols": ["Mo", "S", "Se", "Mo", "S", "Se", "Mo", "S", "Se", "Mo", "S", "Se", "Mo", "S", "Se", "Mo", "S", "Se", "Mo", "S", "Se", "Mo", "S", "Se", "Mo", "S", "Se", "Mo", "S", "Se", "Ni", "Ni", "Ni", "Ni", "Ni", "Ni", "Ni", "Ni", "Ni", "Ni", "Ni", "Ni", "Ni", "Ni", "Ni", "Ni", "Ni", "Ni", "Ni", "Ni", "Ni", "Ni", "Ni", "Ni", "Ni", "Ni", "Ni", "Ni", "Ni", "Ni", "Ni", "Ni", "Ni", "Ni", "Ni", "Ni", "Ni", "Ni", "Ni", "Ni", "Ni", "Ni", "Ni", "Ni", "Ni", "Ni", "Ni", "Ni", "Ni", "Ni", "Ni", "Ni", "Ni", "Ni", "Ni", "Ni", "Ni", "Ni", "Ni", "Ni", "Ni", "Ni", "Ni", "Ni", "Ni", "Ni", "Ni", "Ni", "Ni", "Ni", "Ni", "Ni", "Ni", "Ni", "Ni"], "positions_A": [[-28.967, 5.753, 17.254], [-28.902, 7.599, 15.706], [-29.032, 7.63, 18.917], [-30.595, 8.539, 17.158], [-30.538, 10.407, 15.5], [-30.638, 10.397, 18.843], [-25.723, 5.785, 17.416], [-25.622, 7.662, 15.804], [-25.812, 7.648, 19.106], [-27.329, 8.574, 17.316], [-27.262, 10.482, 15.787], [-27.421, 10.437, 19.012], [-22.519, 5.755, 17.482], [-22.55, 7.628, 15.948], [-22.499, 7.637, 19.167], [-24.134, 8.57, 17.488], [-24.086, 10.418, 15.931], [-24.16, 10.453, 19.166], [-19.323, 5.739, 17.367], [-19.38, 7.584, 15.796], [-19.236, 7.61, 19.056], [-20.914, 8.555, 17.427], [-20.965, 10.433, 15.842], [-20.863, 10.42, 19.128], [-16.064, 5.73, 17.162], [-16.133, 7.647, 15.589], [-16.012, 7.581, 18.859], [-17.703, 8.528, 17.272], [-17.79, 10.388, 15.754], [-17.601, 10.411, 18.942], [-2.124, 4.532, 13.743], [-1.091, 2.264, 13.739], [0.074, 0.066, 14.344], [-4.284, 3.4, 13.881], [-3.224, 1.154, 13.786], [-7.573, 4.503, 13.853], [-6.465, 2.227, 13.853], [-5.372, -0.004, 13.835], [-9.725, 3.324, 13.825], [-8.673, 1.131, 13.842], [-12.973, 4.482, 13.753], [-11.88, 2.217, 13.754], [-10.811, -0.051, 13.778], [-15.112, 3.322, 13.919], [-13.981, 1.112, 13.77], [-1.586, 0.574, 12.096], [-0.514, 3.949, 12.098], [-15.635, 1.671, 12.111], [-3.769, 5.064, 12.094], [-2.703, 2.836, 12.088], [-7.022, 0.563, 12.124], [-5.939, 3.917, 12.126], [-4.868, 1.692, 12.108], [-9.165, 5.024, 12.105], [-8.081, 2.807, 12.113], [-12.411, 0.539, 12.056], [-11.334, 3.899, 12.081], [-10.254, 1.657, 12.089], [-14.61, 5.054, 12.126], [-13.514, 2.8, 12.078], [-1.079, 2.242, 10.376], [0.0, 0.0, 10.376], [-15.104, 3.364, 10.376], [-3.237, 1.121, 10.376], [-2.158, 4.485, 10.376], [-6.473, 2.242, 10.376], [-5.394, 0.0, 10.376], [-4.316, 3.364, 10.376], [-8.631, 1.121, 10.376], [-7.552, 4.485, 10.376], [-11.868, 2.242, 10.376], [-10.789, 0.0, 10.376], [-9.71, 3.364, 10.376], [-14.026, 1.121, 10.376], [-12.947, 4.485, 10.376], [-0.539, 3.924, 8.627], [-15.644, 1.682, 8.627], [-14.565, 5.045, 8.627], [-2.697, 2.803, 8.627], [-1.618, 0.561, 8.627], [-5.934, 3.924, 8.627], [-4.855, 1.682, 8.627], [-3.776, 5.045, 8.627], [-8.092, 2.803, 8.627], [-7.013, 0.561, 8.627], [-11.328, 3.924, 8.627], [-10.249, 1.682, 8.627], [-9.17, 5.045, 8.627], [-13.486, 2.803, 8.627], [-12.407, 0.561, 8.627], [0.0, 0.0, 6.962], [-15.104, 3.364, 6.962], [-14.026, 1.121, 6.962], [-2.158, 4.485, 6.962], [-1.079, 2.242, 6.962], [-5.394, 0.0, 6.962], [-4.316, 3.364, 6.962], [-3.237, 1.121, 6.962], [-7.552, 4.485, 6.962], [-6.473, 2.242, 6.962], [-10.789, 0.0, 6.962], [-9.71, 3.364, 6.962], [-8.631, 1.121, 6.962], [-12.947, 4.485, 6.962], [-11.868, 2.242, 6.962]]}}, {"contact_thickness": "6 planes", "contact_strains": [0.0229, -0.0157], "area_A2": 90.72, "weight": 0.5, "values": {"electron_barrier_eV": 0.68, "hole_barrier_eV": 1.267, "work_function_of_slab_underside_eV": 5.04, "vacuum_level_change_on_adding_sheet_eV": -0.742, "rigid_work_of_separation_J_per_m2": 1.949, "spacing_between_outer_planes_A": 1.921}, "largest_force_eV_per_A": 0.022, "structure_from_learned_potential": {"cell_A": [[0.0, 5.606, 0.0], [-16.183, 0.0, 0.0], [0.0, 0.0, 27.837]], "symbols": ["Mo", "S", "Se", "Mo", "S", "Se", "Mo", "S", "Se", "Mo", "S", "Se", "Mo", "S", "Se", "Mo", "S", "Se", "Mo", "S", "Se", "Mo", "S", "Se", "Mo", "S", "Se", "Mo", "S", "Se", "Ni", "Ni", "Ni", "Ni", "Ni", "Ni", "Ni", "Ni", "Ni", "Ni", "Ni", "Ni", "Ni", "Ni", "Ni", "Ni", "Ni", "Ni", "Ni", "Ni", "Ni", "Ni", "Ni", "Ni", "Ni", "Ni", "Ni", "Ni", "Ni", "Ni", "Ni", "Ni", "Ni", "Ni", "Ni", "Ni", "Ni", "Ni", "Ni", "Ni", "Ni", "Ni", "Ni", "Ni", "Ni", "Ni", "Ni", "Ni", "Ni", "Ni", "Ni", "Ni", "Ni", "Ni", "Ni", "Ni", "Ni", "Ni", "Ni", "Ni", "Ni", "Ni", "Ni", "Ni", "Ni", "Ni", "Ni", "Ni", "Ni", "Ni", "Ni", "Ni", "Ni", "Ni", "Ni", "Ni", "Ni", "Ni", "Ni", "Ni", "Ni", "Ni", "Ni", "Ni", "Ni", "Ni", "Ni", "Ni", "Ni", "Ni"], "positions_A": [[-19.284, 3.526, 19.084], [-19.182, 5.411, 17.478], [-19.361, 5.386, 20.773], [-20.889, 6.309, 18.992], [-20.831, 8.204, 17.467], [-20.973, 8.174, 20.678], [-16.062, 3.498, 19.156], [-16.087, 5.369, 17.638], [-16.053, 5.378, 20.837], [-17.684, 6.312, 19.152], [-17.638, 8.17, 17.617], [-17.714, 8.195, 20.827], [-12.867, 3.493, 19.049], [-12.917, 5.35, 17.488], [-12.78, 5.362, 20.733], [-14.461, 6.304, 19.113], [-14.494, 8.172, 17.525], [-14.411, 8.169, 20.807], [-9.595, 3.494, 18.853], [-9.672, 5.389, 17.283], [-9.559, 5.334, 20.556], [-11.235, 6.276, 18.958], [-11.321, 8.145, 17.456], [-11.146, 8.162, 20.619], [-6.344, 3.491, 18.925], [-6.298, 5.338, 17.386], [-6.401, 5.37, 20.585], [-7.98, 6.292, 18.843], [-7.925, 8.167, 17.202], [-7.999, 8.146, 20.536], [-2.194, 4.482, 15.561], [-1.107, 2.258, 15.54], [0.007, -0.024, 15.541], [-4.321, 3.302, 15.472], [-3.247, 1.067, 15.54], [-7.491, 4.486, 15.533], [-6.481, 2.241, 15.508], [-5.391, -0.014, 15.453], [-9.662, 3.418, 15.959], [-8.638, 1.087, 15.635], [-12.951, 4.53, 15.491], [-11.855, 2.277, 15.447], [-10.809, 0.02, 15.458], [-15.087, 3.344, 15.54], [-14.005, 1.15, 15.619], [-1.608, 0.556, 13.824], [-0.543, 3.922, 13.836], [-15.642, 1.677, 13.84], [-3.771, 5.021, 13.804], [-2.69, 2.785, 13.81], [-7.041, 0.569, 13.802], [-5.94, 3.908, 13.777], [-4.858, 1.658, 13.797], [-9.157, 5.03, 13.844], [-8.13, 2.813, 13.859], [-12.417, 0.586, 13.8], [-11.29, 3.929, 13.818], [-10.214, 1.703, 13.822], [-14.576, 5.057, 13.819], [-13.487, 2.822, 13.809], [-1.079, 2.242, 12.099], [0.0, 0.0, 12.099], [-15.104, 3.364, 12.099], [-3.237, 1.121, 12.099], [-2.158, 4.485, 12.099], [-6.473, 2.242, 12.099], [-5.394, 0.0, 12.099], [-4.316, 3.364, 12.099], [-8.631, 1.121, 12.099], [-7.552, 4.485, 12.099], [-11.868, 2.242, 12.099], [-10.789, 0.0, 12.099], [-9.71, 3.364, 12.099], [-14.026, 1.121, 12.099], [-12.947, 4.485, 12.099], [-0.539, 3.924, 10.379], [-15.644, 1.682, 10.379], [-14.565, 5.045, 10.379], [-2.697, 2.803, 10.379], [-1.618, 0.561, 10.379], [-5.934, 3.924, 10.379], [-4.855, 1.682, 10.379], [-3.776, 5.045, 10.379], [-8.092, 2.803, 10.379], [-7.013, 0.561, 10.379], [-11.328, 3.924, 10.379], [-10.249, 1.682, 10.379], [-9.17, 5.045, 10.379], [-13.486, 2.803, 10.379], [-12.407, 0.561, 10.379], [0.0, 0.0, 8.66], [-15.104, 3.364, 8.66], [-14.026, 1.121, 8.66], [-2.158, 4.485, 8.66], [-1.079, 2.242, 8.66], [-5.394, 0.0, 8.66], [-4.316, 3.364, 8.66], [-3.237, 1.121, 8.66], [-7.552, 4.485, 8.66], [-6.473, 2.242, 8.66], [-10.789, 0.0, 8.66], [-9.71, 3.364, 8.66], [-8.631, 1.121, 8.66], [-12.947, 4.485, 8.66], [-11.868, 2.242, 8.66], [-15.644, 1.682, 7.0], [-14.565, 5.045, 7.0], [-13.486, 2.803, 7.0], [-1.618, 0.561, 7.0], [-0.539, 3.924, 7.0], [-4.855, 1.682, 7.0], [-3.776, 5.045, 7.0], [-2.697, 2.803, 7.0], [-7.013, 0.561, 7.0], [-5.934, 3.924, 7.0], [-10.249, 1.682, 7.0], [-9.17, 5.045, 7.0], [-8.092, 2.803, 7.0], [-12.407, 0.561, 7.0], [-11.328, 3.924, 7.0]]}, "structure_after_dft": {"cell_A": [[0.0, 5.606, 0.0], [-16.183, 0.0, 0.0], [0.0, 0.0, 27.837]], "symbols": ["Mo", "S", "Se", "Mo", "S", "Se", "Mo", "S", "Se", "Mo", "S", "Se", "Mo", "S", "Se", "Mo", "S", "Se", "Mo", "S", "Se", "Mo", "S", "Se", "Mo", "S", "Se", "Mo", "S", "Se", "Ni", "Ni", "Ni", "Ni", "Ni", "Ni", "Ni", "Ni", "Ni", "Ni", "Ni", "Ni", "Ni", "Ni", "Ni", "Ni", "Ni", "Ni", "Ni", "Ni", "Ni", "Ni", "Ni", "Ni", "Ni", "Ni", "Ni", "Ni", "Ni", "Ni", "Ni", "Ni", "Ni", "Ni", "Ni", "Ni", "Ni", "Ni", "Ni", "Ni", "Ni", "Ni", "Ni", "Ni", "Ni", "Ni", "Ni", "Ni", "Ni", "Ni", "Ni", "Ni", "Ni", "Ni", "Ni", "Ni", "Ni", "Ni", "Ni", "Ni", "Ni", "Ni", "Ni", "Ni", "Ni", "Ni", "Ni", "Ni", "Ni", "Ni", "Ni", "Ni", "Ni", "Ni", "Ni", "Ni", "Ni", "Ni", "Ni", "Ni", "Ni", "Ni", "Ni", "Ni", "Ni", "Ni", "Ni", "Ni", "Ni", "Ni"], "positions_A": [[-19.252, 3.542, 19.134], [-19.15, 5.42, 17.522], [-19.339, 5.405, 20.826], [-20.856, 6.332, 19.036], [-20.792, 8.239, 17.508], [-20.948, 8.195, 20.733], [-16.046, 3.512, 19.2], [-16.077, 5.385, 17.667], [-16.027, 5.393, 20.886], [-17.663, 6.326, 19.206], [-17.614, 8.174, 17.65], [-17.688, 8.21, 20.884], [-12.851, 3.496, 19.088], [-12.907, 5.34, 17.518], [-12.764, 5.366, 20.777], [-14.441, 6.312, 19.146], [-14.492, 8.19, 17.561], [-14.392, 8.176, 20.849], [-9.592, 3.486, 18.881], [-9.662, 5.404, 17.31], [-9.54, 5.338, 20.579], [-11.231, 6.283, 18.994], [-11.318, 8.144, 17.474], [-11.128, 8.168, 20.662], [-6.311, 3.51, 18.975], [-6.248, 5.356, 17.426], [-6.375, 5.389, 20.638], [-7.94, 6.296, 18.878], [-7.881, 8.164, 17.22], [-7.983, 8.154, 20.563], [-2.199, 4.496, 15.561], [-1.1, 2.26, 15.572], [0.008, -0.016, 15.572], [-4.337, 3.311, 15.498], [-3.25, 1.08, 15.545], [-7.508, 4.477, 15.494], [-6.498, 2.239, 15.476], [-5.406, -0.027, 15.476], [-9.634, 3.428, 16.056], [-8.638, 1.08, 15.634], [-12.935, 4.521, 15.507], [-11.834, 2.289, 15.464], [-10.8, 0.02, 15.461], [-15.08, 3.358, 15.556], [-13.995, 1.157, 15.597], [-1.608, 0.563, 13.832], [-0.548, 3.926, 13.844], [-15.65, 1.675, 13.846], [-3.78, 5.021, 13.811], [-2.693, 2.782, 13.827], [-7.038, 0.558, 13.798], [-5.937, 3.902, 13.777], [-4.86, 1.657, 13.803], [-9.16, 5.035, 13.832], [-8.136, 2.81, 13.847], [-12.413, 0.592, 13.808], [-11.296, 3.937, 13.817], [-10.224, 1.706, 13.818], [-14.577, 5.056, 13.83], [-13.48, 2.822, 13.816], [-1.079, 2.242, 12.1], [0.0, 0.0, 12.1], [-15.104, 3.364, 12.1], [-3.237, 1.121, 12.1], [-2.158, 4.485, 12.1], [-6.473, 2.242, 12.1], [-5.394, 0.0, 12.1], [-4.316, 3.364, 12.1], [-8.631, 1.121, 12.1], [-7.552, 4.485, 12.1], [-11.868, 2.242, 12.1], [-10.789, 0.0, 12.1], [-9.71, 3.364, 12.1], [-14.026, 1.121, 12.1], [-12.947, 4.485, 12.1], [-0.539, 3.924, 10.371], [-15.644, 1.682, 10.371], [-14.565, 5.045, 10.371], [-2.697, 2.803, 10.371], [-1.618, 0.561, 10.371], [-5.934, 3.924, 10.371], [-4.855, 1.682, 10.371], [-3.776, 5.045, 10.371], [-8.092, 2.803, 10.371], [-7.013, 0.561, 10.371], [-11.328, 3.924, 10.371], [-10.249, 1.682, 10.371], [-9.17, 5.045, 10.371], [-13.486, 2.803, 10.371], [-12.407, 0.561, 10.371], [0.0, 0.0, 8.623], [-15.104, 3.364, 8.623], [-14.026, 1.121, 8.623], [-2.158, 4.485, 8.623], [-1.079, 2.242, 8.623], [-5.394, 0.0, 8.623], [-4.316, 3.364, 8.623], [-3.237, 1.121, 8.623], [-7.552, 4.485, 8.623], [-6.473, 2.242, 8.623], [-10.789, 0.0, 8.623], [-9.71, 3.364, 8.623], [-8.631, 1.121, 8.623], [-12.947, 4.485, 8.623], [-11.868, 2.242, 8.623], [-15.644, 1.682, 6.961], [-14.565, 5.045, 6.961], [-13.486, 2.803, 6.961], [-1.618, 0.561, 6.961], [-0.539, 3.924, 6.961], [-4.855, 1.682, 6.961], [-3.776, 5.045, 6.961], [-2.697, 2.803, 6.961], [-7.013, 0.561, 6.961], [-5.934, 3.924, 6.961], [-10.249, 1.682, 6.961], [-9.17, 5.045, 6.961], [-8.092, 2.803, 6.961], [-12.407, 0.561, 6.961], [-11.328, 3.924, 6.961]]}}], "notes_on_the_results": {"notes": ["in the first cell, the contact's top atoms have rearranged, by up to 0.51 Å over the learned potential's relaxation and DFT's, while the slab's underside was held flat, so the barriers and the step in the vacuum level include any change that this makes in the contact", "in the second cell, the contact's top atoms have rearranged, by up to 0.50 Å over the learned potential's relaxation and DFT's, while the slab's underside was held flat, so the barriers and the step in the vacuum level include any change that this makes in the contact", "the sheet is polar, so its ionisation energy and affinity are those of the side that faces the contact; on the free sheet's far side the vacuum level differs from that side's by −0.74 eV, in r²SCAN", "the sheet is chemically bound, by over 1 J/m², so mixed states may lie in its gap, and the barriers only say where the free sheet's edges would lie"]}, "run_times": ["starting structure from the learned potential PET-MAD, 2 runs (105 to 120 atoms): 101 to 136 s each on 16 vCPUs (AMD EPYC).", "r²SCAN+rVV10 relaxation in our DFT code, 2 runs (105 to 120 atoms): 1,897 to 2,099 s each on 60 vCPUs (AMD EPYC).", "r²SCAN+rVV10 single point in our DFT code, 2 runs (105 to 120 atoms): 2,533 to 13,272 s each on 60 vCPUs (AMD EPYC).", "r²SCAN+rVV10 single points on the whole and its two parts in our DFT code, 2 runs (105 to 120 atoms): 1,556 to 2,536 s each on 60 vCPUs (AMD EPYC)."]}